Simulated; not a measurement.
{"formula": "FeIrCl6", "space_group": "P-31c", "property": "effective masses", "method": {"name": "r²SCAN+U+rVV10 without spin–orbit coupling or phonons, as the bare bands' conductivity masses, averaged over each edge's carriers at 300 K", "program": "The DFT code and BoltzTraP2 26.3.1"}, "notes": ["A carrier's mass is the harmonic mean over directions.", "The distance to the next band is the least at one k-point, among the states within 0.1 eV of the edge.", "Spin–orbit coupling on its heavy atoms can change the masses markedly.", "The moments are held in their order, which a real crystal may have lost at 300 K. Another order, even of nearly the same energy, can halve or double a heavy mass.", "Values are capped at 50 mₑ. A heavier mass is only rough, and the interpolation's noise can make it far too light.", "These masses can depend strongly on the U, and with the same U two codes differed by a quarter in one of our tests. Real carriers in such a crystal may hop as small polarons, which are left out.", "Coordinates of k are in the reciprocal axes of the conventional cell.", "The remaining notes are on the crystal's structure and ground state.", "In our tests on five chlorides and bromides, the gap in r²SCAN with a U was up to 1.5 eV too narrow.", "With spin–orbit coupling a gap in r²SCAN+U+rVV10 is usually too narrow, so it needn't be nearer the real one than the gap without.", "r²SCAN+U+rVV10 can choose the wrong magnetic order, or give one to a crystal that really has none."], "caution": "Some of these results are doubtful; see the notes after them.", "structure": {"cell": {"a": 6.015, "c": 11.417}, "sites": [["Fe", "2a", 0, 0, 0.25], ["Ir", "2c", "1/3", "2/3", 0.25], ["Cl", "12i", 0.0201, 0.3398, 0.1325]], "relaxed_in": "r²SCAN+U+rVV10 (U = 2.5 eV on Fe)", "starting_structure": "a calculated one, made by putting other elements into a structure from the Materials Project or the Crystallography Open Database and relaxing it with the learned potential PET-OMat"}, "values": {"electron_mass_mₑ": 44, "electron_masses_by_direction_mₑ": {"in the ab plane": 30, "along c": "over 50"}, "electron_density_of_states_mass_mₑ": 20, "effective_density_of_conduction_states_at_300_K_per_cm3": 2.2e+21, "conduction_bottom_at": "Γ", "distance_to_the_next_conduction_band_of_its_spin_eV": 0.01, "hole_mass_mₑ": 4.6, "hole_masses_by_direction_mₑ": {"in the ab plane": 4.4, "along c": 4.9}, "hole_density_of_states_mass_mₑ": 12, "effective_density_of_valence_states_at_300_K_per_cm3": 1e+21, "valence_top_at": "near k = (0.49, −0.01, 0.23)", "distance_to_the_next_valence_band_of_its_spin_eV": 0.01}, "ground_state": {"method": "r²SCAN+U+rVV10", "program": "dft", "energy_above_hull_meV_per_atom": 0, "magnetic_order": "antiferromagnetic"}, "notes_on_the_results": {"notes": ["Electrons, whose edge lies at Γ: 29.5 mₑ in the ab plane and 2000 along c, with a harmonic mean of 43.9. Their density-of-states mass, with all bands and valleys, is 20.0 mₑ. At the edge's own wavevector, the next band of its spin lies 0.07 eV higher. Among the states within 0.1 eV of the edge, that vertical distance falls to about 0.01 eV."], "on_the_method": {"known_error": "We have no test on magnets or on bands as narrow as its electrons' and holes', whose masses depend strongly on the functional and the U, and whose real carriers often hop as small polarons."}}, "run_times": {"this_property": ["r²SCAN+U+rVV10 single point with band energies, 6 runs (16 atoms, 144 k-points, spin-polarised): from 12 s (bands at 1 k-point) to 3.5 min (bands at 320 k-points) on 16 vCPUs, summing to 9.9 min.", "BoltzTraP2, band interpolation and Boltzmann transport (16 atoms, 22 bands, 325 irreducible k-points): 11 s on 4 vCPUs (AMD EPYC).", "Together these used 2.7 vCPU-hours."]}}